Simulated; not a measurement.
{"formula": "InSnIBr4", "space_group": "C2/m", "property": "orbital make-up of the electronic states", "method": {"name": "r²SCAN+rVV10, with Löwdin's projections of the states", "program": "our DFT code", "known_error": "In our tests on 61 crystals, our DFT code and VASP agreed within 0.05 eV on a centre and 1 point on a share nine times in ten, but another choice of orbitals often changes a share by 10 to 60% of itself, and typically moves a centre by 0.1 eV, or by 0.3 for an early metal's d and 0.7 for a metal's p."}, "notes": ["Our DFT code projects the states on free atoms' orbitals, made orthogonal by Löwdin's method, and our own script averages over energy, so counts and shares are approximate.", "A shell's centre is the mean energy of the middle 80% of its filled states, over all its element's atoms, and its marks are the means around their 10% and 90% points. Its count includes its share of the bonds, so a formally empty shell has one too.", "Energies are from the valence-band top, and states are counted down to −17 eV. A shell may have gaps between its marks, so its centre is a mean and needn't be a level. Weight in a distant band can pull a mark far out, and the centre too.", "The shares of the highest filled and the lowest empty state are means over any states that are degenerate with them. Those within 0.3 eV can differ, since a flatter band nearby can outweigh that state.", "The rest of the states lies in shells that aren't named, such as most elements' outer s, or in no orbital, as between the atoms.", "These states are calculated without spin–orbit coupling, which would split Br 4p, I 5p, In 5p and Sn 5p.", "The remaining notes are on the crystal's structure and ground state.", "The gap of a halide in r²SCAN+rVV10 is typically 25 to 35% too narrow, by our tests."], "structure": {"cell": {"a": 12.19, "b": 9.663, "c": 10.199, "beta": 111.15}, "sites": [["In", "4i", 0.1417, 0, 0.3502], ["Sn", "4i", 0.4357, 0, 0.7703], ["I", "4i", 0.3283, 0, 0.9873], ["Br", "4i", 0.1579, 0, 0.604], ["Br", "4i", 0.3549, 0, 0.3792], ["Br", "8j", 0.0214, 0.1952, 0.1995]], "relaxed_in": "r²SCAN+rVV10", "starting_structure": "a calculated one from the Alexandria database"}, "values": {"filled_shells": {"In 5s": {"electrons_per_atom": 0.9, "centre_eV": -6.52, "lower_mark_eV": -14.8, "upper_mark_eV": -4.6}, "In 5p": {"electrons_per_atom": 1.4, "centre_eV": null, "lower_mark_eV": null, "upper_mark_eV": -2.1}, "Sn 5s": {"electrons_per_atom": 1.9, "centre_eV": -4.9, "lower_mark_eV": -7.3, "upper_mark_eV": -0.2}, "Sn 5p": {"electrons_per_atom": 1.5, "centre_eV": null, "lower_mark_eV": null, "upper_mark_eV": -0.8}, "I 5p": {"electrons_per_atom": 5.2, "centre_eV": -1.3, "lower_mark_eV": -3.6, "upper_mark_eV": -0.4}, "Br 4p": {"electrons_per_atom": 5.3, "centre_eV": -2.1, "lower_mark_eV": -4.1, "upper_mark_eV": -1.1}}, "shares_within_0.3_eV_of_the_valence_band_top_percent": {"Br 4p": 37, "I 5p": 32, "Sn 5s": 22, "Sn 5p": 7, "In 5p": 1, "the rest": 1}, "shares_within_0.3_eV_of_the_conduction_band_bottom_percent": {"In 5s": 34, "Br 4p": 27, "Sn 5p": 25, "I 5p": 4, "In 5p": 1, "the rest": 9}, "shares_of_the_highest_filled_state_percent": {"Br 4p": 36, "I 5p": 33, "Sn 5s": 23, "Sn 5p": 7, "the rest": 1}, "shares_of_the_lowest_empty_state_percent": {"In 5s": 33, "Sn 5p": 31, "Br 4p": 25, "I 5p": 2, "In 5p": 1, "the rest": 9}}, "ground_state": {"method": "r²SCAN+rVV10", "program": "our DFT code", "energy_above_hull_meV_per_atom": 92, "magnetic_order": "none"}, "notes_on_the_results": {"notes": ["Part of In 5p lies far down, among the s bands, which pull its lower mark down to −14.9 eV, and can pull its centre too, which comes out at −6.29 eV, so neither is given as a value.", "Part of Sn 5p lies far down, among the s bands, which pull its lower mark down to −11.8 eV, and can pull its centre too, which comes out at −3.33 eV, so neither is given as a value."]}, "run_times": {"this_property": ["Our DFT code, r²SCAN+rVV10 single point with density of states (14 atoms, 48 k-points, 384-point k-mesh for the density of states): 68 s on 16 vCPUs (Intel Xeon)."]}}